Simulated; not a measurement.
{"formula": "Ca3Mn4Ge4", "space_group": "I-43m", "property": "altermagnetism and spin splitting", "method": {"name": "r²SCAN", "program": "dft", "known_error": "Its classing of a given order agreed with a second analysis for all 137 antiferromagnets in our tests, so it is as sure as the calculated order and structure."}, "notes": ["These values belong to the calculated collinear order, which may well not be the real one, and another order would have others.", "The remaining notes are on the crystal's structure and ground state.", "r²SCAN can give a metal moments that are too large, or that the real one lacks, and can choose the wrong order.", "r²SCAN's large moments on Mn made several metals' volumes over 5% too large in our tests."], "caution": "The crystal's structure or ground state is in some doubt; see the notes after the results.", "structure": {"cell": {"a": 7.723}, "sites": [["Ca", "6b", 0, 0.5, 0.5], ["Mn", "8c", 0.128, 0.128, 0.128], ["Ge", "8c", 0.3102, 0.3102, 0.3102]], "relaxed_in": "r²SCAN", "starting_structure": "a calculated one from the Alexandria database"}, "values": {"is_altermagnet": false, "largest_spin_moment_within_a_sphere_μB": 3.52, "best_other_order_less_best_altermagnet_meV_per_magnetic_atom": -42}, "ground_state": {"method": "r²SCAN", "program": "dft", "energy_above_hull_meV_per_atom": 118, "magnetic_order": "antiferromagnetic"}, "notes_on_the_results": {"notes": ["In the calculated order, spins are opposed in 2/3 of the Mn–Mn pairs at 2.80 Å. The real crystal's pattern can be another.", "It isn't an altermagnet, since a translation takes one spin's atoms to the other's, which makes the two spins' bands the same at every k-point. Of the orders that were searched, the best altermagnet lies 42 meV per Mn higher. That compares the best order of each sort on the structure and k-points of the search's rougher runs, and so leaves out what each gains by relaxing.", "The remaining notes are on the crystal's structure and ground state.", "In its magnetic order, a distortion strains the crystal by up to 0.9% and shifts atoms by up to 0.01 Å, which is averaged out in the structure that is given."]}}